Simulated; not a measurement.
{"formula": "KSrBP2O8", "space_group": "Cc", "property": "orbital make-up of the electronic states", "method": {"name": "r²SCAN, with Löwdin's projections of the states", "program": "our DFT code", "known_error": "In our tests on 61 crystals, our DFT code and VASP agreed within 0.05 eV on a centre and 1 point on a share nine times in ten, but another choice of orbitals often changes a share by 10 to 60% of itself, and typically moves a centre by 0.1 eV, or by 0.3 for an early metal's d and 0.7 for a metal's p."}, "notes": ["Our DFT code projects the states on free atoms' orbitals, made orthogonal by Löwdin's method, and our own script averages over energy, so counts and shares are approximate.", "A shell's centre is the mean energy of the middle 80% of its filled states, over all its element's atoms, and its marks are the means around their 10% and 90% points. Its count includes its share of the bonds, so a formally empty shell has one too.", "What a shell has below the lowest energy that is counted, as in the 2s bands of N, O and F, is left out, so its count can be short.", "Energies are from the valence-band top, and states are counted down to −12 eV, or −17 for K 3p. A shell may have gaps between its marks, so its centre is a mean and needn't be a level. Weight in a distant band can pull a mark far out, and the centre too.", "The shares of the highest filled and the lowest empty state are means over any states that are degenerate with them. Those within 0.3 eV can differ, since a flatter band nearby can outweigh that state.", "The empty d shell of Sr is projected on for the shares, and not for the counts.", "The d shell of Sr is wide enough to take in part of the neighbours' states, so its weight in the filled states can be too high.", "The remaining notes are on the crystal's structure and ground state.", "The gap in r²SCAN is typically 20 to 30% too narrow, by our tests."], "caution": "Some of these results are doubtful; see the notes after them.", "structure": {"cell": {"a": 9.974, "b": 10.058, "c": 8.453, "beta": 123.05}, "sites": [["K", "4a", 0, 0.0822, 0], ["Sr", "4a", 0.0953, 0.3044, 0.4827], ["B", "4a", 0.4158, 0.1486, 0.223], ["P", "4a", 0.2445, 0.3465, 0.9714], ["P", "4a", 0.3459, 0.0706, 0.4883], ["O", "4a", 0.073, 0.2869, 0.8284], ["O", "4a", 0.1682, 0.0803, 0.4043], ["O", "4a", 0.2384, 0.4892, 0.0195], ["O", "4a", 0.3001, 0.2575, 0.1504], ["O", "4a", 0.344, 0.3228, 0.8887], ["O", "4a", 0.3814, 0.0583, 0.3291], ["O", "4a", 0.4386, 0.182, 0.6247], ["O", "4a", 0.4136, 0.071, 0.0755]], "relaxed_in": "r²SCAN", "starting_structure": "a calculated one from the Materials Project"}, "values": {"filled_shells": {"K 3p": {"electrons_per_atom": 6.0, "centre_eV": -10.75, "lower_mark_eV": -10.8, "upper_mark_eV": -10.7}, "B 2p": {"electrons_per_atom": 1.1, "centre_eV": -6.75, "lower_mark_eV": -9.1, "upper_mark_eV": -3.3}, "P 3p": {"electrons_per_atom": 1.1, "centre_eV": -4.89, "lower_mark_eV": -8.3, "upper_mark_eV": -2.2}, "O 2p": {"electrons_per_atom": 5.1, "centre_eV": -2.58, "lower_mark_eV": -6.9, "upper_mark_eV": -0.3}}, "shares_within_0.3_eV_of_the_valence_band_top_percent": {"O 2p": 97, "Sr 4d": 1, "the rest": 2}, "shares_within_0.3_eV_of_the_conduction_band_bottom_percent": {"Sr 4d": 4, "O 2p": 2, "P 3p": 1, "the rest": 93}, "shares_of_the_highest_filled_state_percent": {"O 2p": 98, "the rest": 1}, "shares_of_the_lowest_empty_state_percent": {"Sr 4d": 3, "O 2p": 1, "the rest": 95}}, "ground_state": {"method": "r²SCAN", "program": "our DFT code", "energy_above_hull_meV_per_atom": 0, "magnetic_order": "none"}, "notes_on_the_results": {"notes": ["The highest energy at which K 3p holds most of the states is −10.67 eV, with no empty range between that and the next filled states.", "The rest of the states lies in shells that aren't named, such as most elements' outer s, or in no orbital, as between the atoms. At the conduction-band bottom it is so large that the named shells are a poor description. Most metals' empty p shells aren't projected on, so their neighbours' counts and shares take in part of that weight."]}, "run_times": {"this_property": ["Our DFT code, r²SCAN single point with density of states, 2 runs (26 atoms, 4×4×4 k-mesh, 648-point k-mesh for the density of states): 1.8 to 3.1 min each on 16 vCPUs (Intel Xeon).", "Of these, the runs added for the analysis of the shells (methods run: r²SCAN) used 50 vCPU-minutes.", "Of these, the runs added for the analysis of the band edges (methods run: r²SCAN) used 29 vCPU-minutes.", "A calculation may also rest on runs that weren't added for it."]}}